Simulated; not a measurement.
{"formula": "Ga2O3", "space_group": "Ia-3", "property": "effective masses", "method": {"name": "r²SCAN without spin–orbit coupling or phonons, as the bare bands' conductivity masses, averaged over each edge's carriers at 300 K", "program": "The DFT code and BoltzTraP2 26.3.1", "known_error": "We have no test on bands as narrow as its holes', whose masses depend strongly on the functional, and whose real carriers often hop as small polarons, while in our tests the electrons' masses of 12 semiconductors were 8% off HSE06's."}, "notes": ["The distance to the next band is the least at one k-point, among the states within 0.1 eV of the edge.", "Coordinates of k are in the reciprocal axes of the conventional cell.", "The remaining notes are on the crystal's structure and ground state.", "The gap in r²SCAN is typically 20 to 30% too narrow, by our tests."], "caution": "The crystal's structure or ground state is in some doubt; see the notes after the results.", "structure": {"cell": {"a": 9.264}, "sites": [["Ga", "8a", 0, 0, 0], ["Ga", "24d", 0.286, 0, 0.25], ["O", "48e", 0.0919, 0.1394, 0.6349]], "relaxed_in": "r²SCAN", "starting_structure": "a calculated one from the Open Quantum Materials Database"}, "values": {"electron_mass_mₑ": 0.27, "electron_density_of_states_mass_mₑ": 0.26, "effective_density_of_conduction_states_at_300_K_per_cm3": 3.3e+18, "conduction_bottom_at": "Γ", "distance_to_the_next_conduction_band_eV": 3.92, "hole_mass_mₑ": 3.1, "hole_density_of_states_mass_mₑ": 13, "effective_density_of_valence_states_at_300_K_per_cm3": 1.2e+21, "valence_top_at": "near k = (0.4, 0.4, 0)", "distance_to_the_next_valence_band_eV": 0.0}, "measured": ["Measured on Ga2O3 (β, C2/m): electron mass 0.284 m_e (single crystal, 300 K, isotropic, no detectable anisotropy, n-type, optical Hall effect).", "Measured on Ga2O3 (β, C2/m): electron mass 0.28 m_e (isotropic average, n-type, optical Hall effect).", "Measured on Ga2O3 (β, C2/m): electron mass 0.28 m_e (single crystal, approximate)."], "ground_state": {"method": "r²SCAN", "program": "dft", "energy_above_hull_meV_per_atom": 34, "magnetic_order": "none"}, "notes_on_the_results": {"notes": ["The remaining notes are on the crystal's structure and ground state.", "The crystal lies 34 meV per atom above another structure of this formula, a measured one (COD 2004987) in space group C2/m."]}, "run_times": {"this_property": ["r²SCAN single point with band energies, 6 runs (40 atoms, 3×3×3 k-mesh): from 9 s (bands at 11 k-points) to 81 s (bands at 320 k-points) on 16 vCPUs (AMD EPYC), summing to 4.3 min.", "r²SCAN single point with band energies (40 atoms, 3×3×3 k-mesh, bands at 1 k-point): 10 s on 4 vCPUs (AMD EPYC).", "BoltzTraP2, band interpolation and Boltzmann transport (40 atoms, 16 bands, 466 irreducible k-points): 10 s on 4 vCPUs (AMD EPYC).", "Together these used 70 vCPU-minutes."]}}